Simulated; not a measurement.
{"formula": "BeSiAs2", "space_group": "I-42d", "property": "point defect", "of": {"defect": "Al on Be's site"}, "method": {"name": "r²SCAN supercell at one k-point, searched from several starting structures in PBEsol, corrected for its size, and set against HSE06's band edges", "program": "VASP 6.6.1, with our DFT code for the band edges and the permittivity, and pydefect 0.10.1 for the correction", "known_error": "Twenty donors' levels were 0.15 eV from measured ones on average, but the seven deeper than 0.1 eV were 0.4 off and the worst 1.4; formation energies were 0.5 eV off for Schottky and Frenkel pairs, nearly all in halides, and a like calculation of neutral oxygen vacancies was 0.8 eV off."}, "notes": ["Charges from +1 to −1 were calculated, in a supercell of 48 atoms whose images lie 10.0 Å apart. There, at one mean-value k-point, away from Γ, VASP relaxed six defect structures with PBEsol, and then, with r²SCAN, the best at each charge that the defect held. A relaxation stops, often at its first step in the second functional, once it is predicted to gain under 4 meV more in the first or 8 meV in the second, and that gain is counted. One that runs out of steps may have up to 50 meV left. The size correction (after Kumagai and Oba) uses a static permittivity of 10.5 to 10.8 by axis.", "Only the nearest neighbours are listed, so longer bonds may be left out.", "The remaining notes are on the crystal's structure and ground state.", "The gap in r²SCAN is typically 20 to 30% too narrow, by our tests."], "caution": "Some of these results are doubtful; see the notes after them.", "values": {"host_band_gap_eV": 1.66, "stable_charges": [1, 0], "transition_levels": [{"charges": "+1/0", "above_valence_band_eV": 1.62, "below_conduction_band_eV": 0.04, "kind": "shallow donor"}], "formation_energy_with_fermi_level_at_valence_band_top_eV": {"+1": -0.27, "0": 1.35}, "formation_energy_with_fermi_level_in_mid_gap_eV": 0.56, "growth_for_these_energies": {"favours_the_defect": "most", "chemical_potentials_from_elements_at_0_K_eV": {"Al": -1.16, "Be": -0.85}, "in_equilibrium_with": ["solid AlAs from the Materials Project", "solid SiAs (structure by analogy)"]}}, "structure": {"cell": {"a": 5.334, "c": 10.646}, "sites": [["Be", "4a", 0, 0, 0], ["Si", "4b", 0, 0, 0.5], ["As", "8d", 0.2331, 0.25, 0.125]], "relaxed_in": "r²SCAN", "starting_structure": "a calculated one from the Materials Project"}, "ground_state": {"method": "r²SCAN", "program": "our DFT code", "energy_above_hull_meV_per_atom": 0, "magnetic_order": "none"}, "notes_on_the_results": {"notes": ["Aligned by the mean electrostatic potential, HSE06's valence-band top lies 0.24 eV below r²SCAN's, and its conduction-band bottom 0.10 eV above r²SCAN's, whose gap is 1.32 eV with the supercell's settings. Unless it is said below, a deep level stays put while those edges move, so its depth changes by that edge's shift.", "The level (+1/0) is shallow: no deeper state of its electron was found by a search that began in PBEsol, and a hydrogen-like model with a calculated band mass of 0.32 free-electron masses binds it by roughly 0.039 eV.", "At a charge of +1, it has 4 As at 2.40 Å, where Be had 4 As at 2.26 Å.", "At a charge of −1 the extra electrons spread widely from each of the search's usual starting structures that settled in PBEsol, whose conduction band lies too low. So two distorted starting structures were relaxed again at a k-point where that band lies 0.08 eV higher. None gave a settled structure with those electrons localised in the gap. A DX centre isn't ruled out.", "With the Fermi level less than 0.27 eV above the valence-band top its energy is below zero, so it would form until it had pushed the Fermi level back."]}, "run_times": {"this_property": ["Our DFT code, r²SCAN single point (8 atoms, 75 k-points): 7 s on 4 vCPUs (AMD EPYC).", "Our DFT code, HSE06 single point with band energies (8 atoms, 5×5×5 k-mesh, bands at 2 k-points): 38 s on 16 vCPUs (AMD EPYC).", "Our DFT code, r²SCAN single point with band energies (8 atoms, 147 k-points, bands at 4 k-points): 8 s on 4 vCPUs (AMD EPYC).", "Our DFT code, r²SCAN DFPT Γ-point phonons, permittivity and Born charges with their ground state (8 atoms, 147 k-points, further k-points of its own for the field's response): 25 s on 16 vCPUs (AMD EPYC).", "pydefect, finite-size charge corrections, 5 runs: 2 to 3 s each on 4 vCPUs, summing to 14 s.", "Its runs, timed or not, include those on the perfect crystal, and any on an element, but not those behind its hull of competing phases."]}}